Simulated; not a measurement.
{"formula": "Sc2NiGeSi", "space_group": "C2/m", "property": "plasma frequency and Fermi velocity", "method": {"name": "r²SCAN", "program": "The DFT code and BoltzTraP2 26.3.1", "known_error": "In our tests on 28 metals, its plasma frequencies missed the measured ones by 13% in the median and were mostly too high, most of all in the magnets Fe and FeSn, at 1.7 and 2.6 times the measured."}, "notes": ["BoltzTraP2 interpolated the bands from 913 irreducible k-points. The sums over the Fermi surface are at 300 K, without spin–orbit coupling. The plasma frequency is Drude's, unscreened. All electrons are taken to have one mean free path λ, which isn't calculated. Correlations that make electrons heavier are left out.", "These are the figures of the magnetic order that is given, and can change much with that order.", "The remaining notes are on the crystal's structure and ground state.", "r²SCAN can give a metal moments that are too large, or that the real one lacks, and can choose the wrong order."], "values": {"plasma_frequency_eV": 2.68, "rms_fermi_velocity_1e5_m_per_s": 3.24, "resistivity_times_mean_free_path_1e-16_ohm_m2": 23.6, "lowest_plasma_frequency_eV": 2.28, "highest_plasma_frequency_eV": 3.03, "resistivity_times_mean_free_path_along_best_axis_1e-16_ohm_m2": 19.1, "resistivity_times_mean_free_path_along_worst_axis_1e-16_ohm_m2": 29.7, "spin_polarisation_of_current_percent": 12}, "structure": {"cell": {"a": 9.828, "b": 3.986, "c": 9.54, "beta": 118.27}, "sites": [["Sc", "4i", -0.0024, 0, 0.1701], ["Sc", "4i", 0.1841, 0, 0.6058], ["Ni", "4i", 0.2717, 0, 0.1304], ["Ge", "4i", 0.4805, 0, 0.6247], ["Si", "4i", 0.357, 0, 0.9332]], "relaxed_in": "r²SCAN", "starting_structure": "a calculated one from the Open Quantum Materials Database"}, "ground_state": {"method": "r²SCAN", "program": "dft", "energy_above_hull_meV_per_atom": 2, "magnetic_order": "ferromagnetic"}, "notes_on_the_results": {"notes": ["The plasma frequency is 3.03 eV at 9° from a, 2.68 along b and 2.28 at 9° from the normal to the ab plane, with a root mean square of 2.68.", "The resistivity times λ is 19.1 × 10⁻¹⁶ Ω m² at 10° from a, 24.4 along b and 29.7 at 10° from the normal to the ab plane, with a harmonic mean of 23.6.", "The mean plasma frequency is 2.00 eV for the majority spin and 1.78 eV for the minority spin, which add in squares. In these sums the two spins have 0.28 and 0.15 states per eV and atom, with root-mean-square velocities of 3.00 and 3.64 × 10⁵ m/s. With one relaxation time, the current's spin polarisation is 12%, in favour of the majority spin."]}, "run_times": {"this_property": ["r²SCAN single point with band energies, 6 runs (10 atoms, 784 k-points, spin-polarised): from 38 s (bands at 320 k-points) to 42 s (bands at 457 k-points) on 16 vCPUs (AMD EPYC), summing to 4.0 min.", "BoltzTraP2, band interpolation and Boltzmann transport, 3 runs (10 atoms, 12 bands): from 4 s (134 irreducible k-points) to 8 s (913 irreducible k-points) on 4 vCPUs (Intel Xeon), summing to 17 s.", "Together these used 66 vCPU-minutes."]}}